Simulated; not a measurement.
{"formula": "LiFePO4", "space_group": "Pnma", "property": "the gap and the moments in a hybrid functional", "method": {"name": "a hybrid functional, starting from the crystal as relaxed in r²SCAN+U (U = 2.5 eV on Fe)", "program": "dft", "settings": {"hybrid": "r2SCAN0"}, "run_in": "r²SCAN0", "as_run": ["The DFT code calculated the crystal as relaxed in r²SCAN+U, with no atom moved and in its magnetic order, in r²SCAN0, which has 25% exact exchange at every range, with the rest of exchange and correlation from r²SCAN."], "in_general": "Bands and any moments are made self-consistent in the hybrid from the ground state's magnetic order, with atoms held and without spin–orbit coupling. The less a crystal screens, the more exact exchange it needs. In our tests against 125 nonmagnetic solids' measured gaps, HSE06 was mostly nearer where PBE0 gave under 5 eV, which averaged 0.5 too wide. PBE0 was nearer above. Beyond 6.5 eV both fell short. The DFT code gives the levels and the moments, and our own scripts find the band edges among them."}, "notes": ["The DFT code calculated the crystal as relaxed in r²SCAN+U, with no atom moved and in its magnetic order, in r²SCAN0, which has 25% exact exchange at every range, with the rest of exchange and correlation from r²SCAN."], "structure": {"cell": {"a": 10.317, "b": 6.009, "c": 4.688}, "sites": [["Li", "4a", 0, 0, 0], ["Fe", "4c", 0.2186, 0.25, 0.4716], ["P", "4c", 0.4063, 0.25, 0.9169], ["O", "4c", 0.044, 0.25, 0.7102], ["O", "4c", 0.4051, 0.25, 0.2419], ["O", "8d", 0.1651, 0.5462, 0.2843]], "relaxed_in": "r²SCAN+U (U = 2.5 eV on Fe)", "starting_structure": "a measured one from the Crystallography Open Database"}, "values": {"band_gap_by_r²SCAN0_in_eV": 5.36}, "notes_on_the_results": {"notes": ["Band gap (r²SCAN0): 5.36 eV, indirect, from the zone-boundary point k = (0, 0.5, 0.5) to Γ. The least direct gap is 5.39 eV, at Γ. r²SCAN+U's own gap is 3.43 eV, and its least direct gap is 3.46 eV. Here k is in the reciprocal axes of the conventional cell.", "Moments in r²SCAN0: Fe 3.50 (3.46 before) μB, with a net moment of 0.00 μB per formula unit."]}, "run_times": {"this_calculation": ["r²SCAN0 single point with band energies (28 atoms, 16 k-points, bands at 4 k-points, spin-polarised): 3.0 min on 16 vCPUs (AMD EPYC)."]}}